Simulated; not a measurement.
{"material": "amorphous Si₅₈Al₃₀Zr₁₂ oxynitride with 35% N", "nominal_atomic_percent": {"Al": 11.65, "N": 21.4, "O": 39.75, "Si": 22.53, "Zr": 4.66}, "how_its_cells_were_made": "The learned potential PET-MAD-S 1.6 cooled 6 melts of about 102 atoms (starting temperature 3600 to 4300 K) at 80 to 94 K/ps, with its pressure corrected to DFT's, to 45% of their starting temperature, and then to 300 K in a few ps. VASP, in r²SCAN+rVV10 without spin, then relaxed each glass's atoms and volume at 0 K. Springs kept the hot anions from pairing. So fast a quench leaves more disorder than a real glass has, and the composition may really crystallise or unmix.", "cells": 6, "density": {"method": "The volume that VASP's r²SCAN+rVV10 gave after the learned potential's quench.", "known_error": "It was 4% from the measured density (root mean square) in 45 oxide glasses and dense films.", "g_per_cm3": 3.24}, "thermal_conductivity": {"method": "Calculated by the harmonic theory of Allen and Feldman, in r²SCAN+rVV10 without spin, by our plane-wave PAW DFT code. That relaxed each cell's atoms again at its volume, to 0.003 eV/Å, and found its force constants by perturbation theory, at 500 eV and Γ. They were interpolated to 4×4×4 wavevectors, with the long-ranged forces of the Born charges. A mode's diffusivity sums its couplings to the others by the heat flux, and we gave that sum's delta function a Gaussian's standard deviation of 1.5 to 1.6 meV, which is four spacings of the lower half of the modes. The modes have Bose–Einstein statistics, and the structure is frozen at every temperature. Anharmonicity, the long free paths of sound waves, any electrons' heat and a film's interfaces are left out.", "known_error": "It usually reads low, and it failed its check on films. For about 55 bulk oxide glasses at room temperature, it gave a median 0.8 of the measured value, and 0.65 to 1.1 for eight in ten. About a quarter of those were measured as diffusivities, which we multiplied by our own heat capacities. For 19 oxide and nitride films the median was 0.8 too, but that range was 0.5 to 1.6, and it predicted the changes between one laboratory's films no better than assuming none. In–Zn and In–Ga–Zn oxides read 0.45 to 0.75, and no oxide of Hf or Zr could be checked. Other temperatures are nearly unchecked, and the cold values can be much lower still, as Si₃N₄'s was at 100 K.", "numerical_tests": "In tests on three to fourteen oxide cells each, other k-points, a higher cutoff or HSE06 moved the value at 300 K by under 2%. Twice the atoms moved Al₂O₃'s by 2%, and SiO₂'s by −1 ± 8%. VASP's force constants, with our own sum, agreed within 3% in two cells.", "cautions": ["Some of these results are doubtful; see the notes after them."], "at_300_k_w_per_m_k": 1.08, "its_standard_error_over_the_cells": 0.02, "by_cell_at_300_k_w_per_m_k": {"1": 1.04, "2": 1.15, "3": 1.12, "4": 1.06, "5": 1.04, "6": 1.05}, "thermal_diffusivity_at_300_k_mm2_per_s": 0.504, "by_temperature_w_per_m_k": {"100 K": 0.449, "150 K": 0.68, "200 K": 0.853, "250 K": 0.981, "300 K": 1.08, "400 K": 1.21, "500 K": 1.29, "600 K": 1.34}, "notes_on_the_results": {"cautions": ["In cell 2, some interpolated modes away from Γ are imaginary, and are left out."]}}, "minimum_thermal_conductivity": {"method": "Cahill and Pohl's formula, for comparison, with the speeds of sound from Voigt's averages of VASP's r²SCAN+rVV10 elastic constants. For those a learned potential proposed how the ions follow a strain.", "known_error": "For about 75 oxides and nitrides, the value at 300 K was a median 1.0 times the measured one, and 0.7 to 1.6 for eight in ten. Such cells' Young's moduli average about a fifth under the measured ones, so the speeds are probably a tenth low.", "longitudinal_and_transverse_speeds_km_per_s": [7.61, 4.2], "at_300_k_w_per_m_k": 1.3, "at_high_temperature_w_per_m_k": 1.7}, "thermodynamics": {"method": "Our harmonic sums over the same r²SCAN+rVV10 modes of our DFT code, at constant volume.", "known_error": "They weren't checked against measurements. They leave out anharmonicity, expansion, the glass transition and the configurational entropy.", "heat_capacity_j_per_g_k": {"100 K": 0.2, "150 K": 0.343, "200 K": 0.468, "250 K": 0.573, "300 K": 0.659, "400 K": 0.786, "500 K": 0.867, "600 K": 0.921}, "vibrational_entropy_at_300_k_j_per_k_and_mole_of_atoms": 13.0, "zero_point_energy_mev_per_atom": 98.6}, "vibrations": {"method": "Our sums over the same harmonic r²SCAN+rVV10 modes and Allen–Feldman diffusivities of our DFT code, with the cells pooled. A participation ratio is 1 where all atoms share a mode's energy equally.", "known_error": "They weren't checked against measurements. In four cells of various glasses, VASP's wavenumbers agreed within about 5 cm⁻¹ (root mean square). So small a cell describes the lowest band poorly, and overstates a localised mode's participation ratio.", "columns": ["per cent of the modes", "their mean diffusivity in mm²/s", "per cent of the conductivity at 300 K", "their mean participation ratio at Γ", "per cent of the infrared intensity at Γ, by the Born charges of every cell"], "by_wavenumber_per_cm": {"0 to 100": [3.0, 1.14, 11.0, 0.25, 0.3], "100 to 200": [10.9, 0.696, 23.5, 0.38, 1.6], "200 to 300": [13.3, 0.577, 22.2, 0.45, 3.1], "300 to 400": [13.6, 0.497, 17.5, 0.47, 5.9], "400 to 500": [11.9, 0.405, 10.8, 0.45, 9.4], "500 to 600": [9.4, 0.351, 6.2, 0.38, 9.3], "600 to 700": [7.8, 0.303, 3.6, 0.32, 9.1], "700 to 800": [7.7, 0.203, 1.9, 0.25, 13.2], "800 to 900": [7.0, 0.2, 1.3, 0.18, 17.7], "900 to 1000": [6.5, 0.219, 1.0, 0.17, 14.7], "1000 to 1100": [5.9, 0.231, 0.7, 0.15, 10.9], "1100 to 1200": [2.6, 0.199, 0.2, 0.07, 4.3], "1200 to 1300": [0.2, 0.045, 0.0, 0.02, 0.5]}}, "dielectric_response": {"method": "Perturbation theory in r²SCAN+rVV10 by our DFT code, on a shifted 2×2×2 mesh, with the ions' part from the harmonic modes at Γ. One soft mode can dominate that part in a cell, so these are medians over every cell.", "known_error": "These weren't themselves checked against measurements. In 356 oxide cells both constants were a median 2% above those of a method in VASP, whose static constant erred by about 25% against measured oxides. That one was 1.6 to 1.8 times too high for five of nine films with much La or Zr, and only 0.4 to 0.6 of the four highest measured constants, those of Nb₂O₅, SrTa₂O₆, LaLuO₃ and a bismuth borate.", "electronic_dielectric_constant": 3.35, "static_dielectric_constant": 8.8, "mean_born_charges_e": {"Al": 2.84, "N": -2.33, "O": -1.98, "Si": 3.26, "Zr": 4.51}}, "run_times": ["r²SCAN+rVV10 relaxation, perturbation theory with a field and Allen–Feldman sums in our DFT code, 6 runs (98 to 103 atoms): 365 to 595 s each on 16 vCPUs (AMD EPYC, Intel Xeon)."]}